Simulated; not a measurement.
{"formula": "KCo2S2", "space_group": "I4/mmm", "property": "optical response and colour of a metal", "method": {"name": "r²SCAN", "program": "dft", "known_error": "In our tests on 21 metals, its reflectance near 633 nm missed the measured one by 4 percentage points in the median, but by 19 to 28 in copper, TiN and AuAl₂, and in an earlier test by 38 in VN."}, "notes": ["The spectrum is that of independent particles, without local fields or spin–orbit coupling. The free electrons' damping isn't calculated, but taken as 0.1 eV. The transitions between bands are smeared by 0.1 eV, and their lifetimes, which would smooth peaks and dips, are left out.", "A reflectance is a flat surface's at normal incidence, and the colour is that of its mirror reflection in daylight. They and ε are means over polarisations. The film is free-standing and has that mean ε, and the sunlight is AM1.5G. The sphere is far smaller than the wavelength, and a value for a range is a mean over photon energy. The dip is the lowest clear local minimum from 390 to 750 nm, and its place is only rough.", "These are the figures of the magnetic order that is given, and can change much with that order. The plasma energy and colour can be far off if the moments are false.", "The lowest plasmon is taken as the first energy at which ε₁ rises through zero with an ε₂ under 2, or under 5 if that zero is sharp. The strongest peak of energy loss can lie far higher.", "The remaining notes are on the crystal's structure and ground state.", "r²SCAN can give a metal moments that are too large, or that the real one lacks, and can choose the wrong order.", "r²SCAN puts the magnetic metals Cr, Fe and Co too low in energy beside many of their compounds, so this crystal's energy above the hull may be too high."], "caution": "The crystal's structure or ground state is in some doubt; see the notes after the results.", "values": {"unscreened_plasma_energy_of_free_electrons_eV": 2.07, "least_unscreened_plasma_energy_over_polarisations_eV": 0.03, "polarisation_of_plasmon_and_onset": "across c", "lowest_plasmon_eV": 0.7, "interband_onset_eV": 0.74, "width_of_clear_window_above_plasmon_eV": 0.04, "reflectance_percent": {"450 nm": 22, "550 nm": 33, "633 nm": 22, "650 nm": 21}, "permittivity_at_633_nm": {"ε1": 6.2, "ε2": 3.2}, "dip_in_reflectance": {"wavelength_nm": 670, "reflectance_percent": 21}, "interband_ε2": {"0.5 eV": 0.05, "0.75 eV": 0.72, "1 eV": 3.5, "1.25 eV": 7.4, "1.5 eV": 5.1, "2 eV": 3.1, "3 eV": 2.2, "5 eV": 6.1}, "colour_CIELAB": {"L*": 62, "a*": -20, "b*": 8, "C*": 21}, "sunlight_absorbed_by_an_opaque_piece_percent": 73, "daylight_through_a_10_nm_film_percent": 51, "width_of_hyperbolic_range_eV": 0.34, "absorption_of_a_small_sphere_in_water_um2_per_um3": {"400 to 700 nm": 17, "700 to 1350 nm": 6.1}, "mean_interband_ε2_from_800_to_2500_nm": 3.5}, "structure": {"cell": {"a": 3.668, "c": 13.709}, "sites": [["K", "2a", 0, 0, 0], ["Co", "4d", 0, 0.5, 0.25], ["S", "4e", 0, 0, 0.3549]], "relaxed_in": "r²SCAN", "starting_structure": "a calculated one from the Materials Project"}, "ground_state": {"method": "r²SCAN", "program": "dft", "energy_above_hull_meV_per_atom": 17, "magnetic_order": "antiferromagnetic", "kind_of_order_is_decided_in_this_method": false}, "notes_on_the_results": {"notes": ["The free electrons' plasma energy is 2.07 eV (2.5 across c and 0.0 along c). The plasmon is given for light polarised across c, where the crystal conducts best. With the transitions between bands, the lowest plasmon lies at 0.70 eV, where that polarisation's ε₁ rises through zero and ε₂, with the free electrons' part, is 2.6. With such a loss a zero counts only if its width is under a fifth of its energy, and this one's width is 0.11 eV, which depends on the assumed damping. By axis, the lowest plasmons are: 0.70 eV across c and none under 8 eV along c.", "Up to 8 eV, the mean ε₂ of the transitions between bands has local peaks of 7.4 at 1.3 eV, 11 at 2.4 eV, 8.1 at 5.3 eV and 7.0 at 7.0 eV. For light polarised across c, the ε₂ of the transitions between bands first reaches 1 at 0.74 eV. It stays under 1 from the plasmon up to 0.74 eV, which is a clear window of 0.04 eV, less than the transitions are smeared by.", "Between 0.5 and 5 eV, a small sphere of it in water absorbs with its most prominent peak at 2.63 eV, where its cross-section for each volume is 33 μm² per μm³ and ε is −1.4 + 4.9i for the polarisation that absorbs most. The sphere's plasmon needs ε₁ near −3.5 and a small ε₂.", "From 0.3 eV, the lowest energy that is looked at, to 0.64 eV the crystal is hyperbolic: ε₁ is negative for one polarisation and positive for another, and in both larger in size than ε₂. The loss matters least at 0.42 eV, where ε is −23 + 8.3i across c and 6.0 + 0.03i along c. Its upper end is set by the negative ε₁, and just beyond it ε is −2.4 + 2.7i across c.", "The remaining notes are on the crystal's structure and ground state.", "The magnetic order is undecided, since the lowest states are too close to rank with confidence.", "The Co ions lie on a symmetry axis and, by a rough count from the net moment, may have their d level partly filled, and no run started from a Jahn–Teller distortion that alternates from ion to ion. So r²SCAN could have missed a gap that needs such a distortion, or an order of the orbitals or charges."]}, "run_times": {"this_property": ["r²SCAN single point with independent-particle optics (10 atoms, 576 k-points, 75 empty bands, spin-polarised): 12 min on 16 vCPUs (AMD EPYC)."]}}